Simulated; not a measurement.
{"material": "amorphous SiO₂/largely crystalline HfO₂ with an oxide layer of Ta", "family": "dipole layers between amorphous silica and largely crystalline hafnia", "design": {"dopant": "Ta", "codopant": null, "share": 50}, "added_cations_1e14_per_cm2": {"Ta": 7.26}, "method": "Learned potentials made this structure. NEP89 quenched the two films, and PET-MAD relaxed them, and then, with every mass set to 25 u, melted the middle of the stack at 5000 K, held it at 3200 K for 4.5 ps, cooled it to 1400 K in 9 ps and then to 100 K, and relaxed it. r²SCAN at 500 eV (PAW, Γ point, dipole correction) then relaxed it for up to 12 steps, towards 0.12 eV/Å. Atoms tagged 0 stayed where the potentials put them, and those tagged 2 moved as one body. The undoped stacks' and crystalline oxides' values were calculated beforehand in the DFT code, with the same PAW files. A threshold shift is the vacuum step of a blank, which is the same stack with a layer of HfO₂, less this stack's.", "check_against_measurements": "This method missed its check: for six elements, differences between mean shifts were 0.32 V off, where 0.25 was allowed and predicting no change gives 0.44. That supports a large change's direction, and not its size. The other quantities are unchecked.", "limits": "There is no silicon channel, gate metal or fixed charge, and the layer was put at the interface by hand. The potentials have no explicit long-range electrostatics. PET-MAD's energies favour large dipoles more than r²SCAN's do, so it probably exaggerates differences between layers. The slab's free faces can set its gap. The melt's height is fixed by an assumed volume for each oxide, which the added thickness mostly repeats.", "note": "This is one small glass. Its step scatters from glass to glass by 0.6 to 1.2 V, depending on the layer, so only the mean of many is a prediction. A state's shares are as the DFT code divides it among the atoms, and another division would give other shares.", "zero_of_the_shifts": "The blank only adds HfO₂ to HfO₂, which should shift nothing, yet its vacuum step lies 0.26 ± 0.05 V from that of the stack with no layer, for an unknown cause. So the zero of these shifts is unsure by about that much, and those from the blank were mostly more negative than the measured ones. This layer's mean shift is negative from the blank and positive from the stack with no layer, so the calculation doesn't show which way it moves a threshold.", "threshold_shift_of_all_cells_V": {"mean": -0.119, "standard_error": 0.067, "cells": 127, "mean_from_the_stack_with_no_layer": 0.142}, "r2SCAN": {"vacuum_step_hafnia_less_silica_eV": -1.082, "slab_gap_eV": 3.378, "highest_filled_state_shares": {"O": 0.95, "Si": 0.0, "Hf": 0.05, "Ta": 0.0}, "lowest_empty_state_shares": {"O": 0.34, "Si": 0.01, "Hf": 0.04, "Ta": 0.61}, "threshold_shift_V": -0.063, "largest_force_left_eV_per_angstrom": 0.106, "dopants": {"Ta": {"effective_coordination_number": 4.73, "oxygen_bond_angstrom": 1.921, "share_of_its_oxygens_on_Si": 0.38, "share_of_its_oxygens_on_Hf": 0.44}}, "Si_O_Si_bridges": 40, "oxygens_on_one_Si": 16, "O_O_bonds": 0}, "structure_from_the_learned_potentials": {"cell_angstrom": [10.5, 10.5, 30.0], "elements": "O O O O O O O O O Si O O Si Si O Si Si Si O O O O O O O Si O O O O O Si O O O O O O O O O O Si Si Si O Si O O O Si O O O Si Si O O Si Si Si O Si O Si Si O O Si O Si Si O Hf O O Hf Hf Hf O O Hf Hf O O O O Hf O O O O Hf Hf Hf Hf Hf O O O O Hf Hf O O O Hf O Hf O O O Hf Hf O O Hf O O Hf O Hf O O O Hf Hf O O O O O O Hf O O O O O O O O O O Ta Ta O O O O O O Ta Ta O O O O Ta O O Ta O O Ta O O Ta O O O O", "tags": "0110111011010100010100100010011100100001110011011111110100010000010011112111221212211112112211111122211222221222112122222212122111112212221211111111111111111111111111111111", "positions_angstrom": [[2.528, 2.356, 7.884], [3.904, 8.952, 9.646], [3.952, 3.913, 12.473], [9.384, 2.866, 5.612], [2.527, 6.004, 13.233], [0.43, 3.56, 17.03], [1.609, 0.576, 14.659], [5.701, 1.542, 8.27], [7.354, 3.157, 9.99], [2.331, 8.391, 9.802], [9.777, 0.232, 5.881], [2.207, 7.47, 11.12], [1.121, 2.605, 8.658], [2.896, 0.21, 13.727], [4.651, 5.591, 5.342], [5.046, 5.304, 8.496], [5.757, 1.38, 6.657], [9.881, 9.548, 9.891], [10.267, 6.33, 7.697], [4.104, 10.299, 14.705], [6.161, 8.542, 7.999], [0.676, 4.146, 8.502], [9.271, 3.171, 11.502], [8.3, 8.687, 6.33], [2.06, 7.514, 8.482], [2.782, 2.344, 6.266], [5.144, 1.966, 10.902], [6.246, 7.569, 5.556], [6.214, 5.723, 7.464], [9.049, 8.229, 10.544], [1.025, 9.396, 9.946], [7.749, 7.394, 11.183], [2.756, 3.814, 5.578], [6.211, 10.37, 6.182], [5.843, 2.431, 13.416], [10.495, 1.789, 7.817], [9.468, 9.701, 8.336], [2.093, 6.323, 6.173], [4.251, 1.66, 6.044], [5.035, 5.888, 13.821], [0.958, 2.188, 10.211], [6.435, 8.124, 10.567], [6.706, 8.83, 6.502], [8.045, 3.649, 6.198], [8.277, 4.264, 10.766], [3.419, 1.404, 12.784], [3.29, 5.213, 6.16], [3.075, 4.296, 15.036], [7.541, 5.696, 11.332], [4.804, 6.602, 9.391], [4.595, 2.42, 12.379], [5.17, 4.006, 9.387], [4.495, 0.802, 18.629], [7.781, 7.742, 12.803], [1.117, 7.121, 7.211], [4.73, 2.106, 17.657], [1.428, 1.684, 5.617], [7.371, 4.934, 5.37], [9.78, 4.975, 8.463], [3.672, 4.953, 13.689], [6.162, 5.963, 5.859], [6.855, 2.518, 6.221], [9.676, 9.382, 6.765], [8.59, 4.231, 7.638], [10.389, 1.69, 6.185], [5.32, 8.132, 9.361], [3.717, 4.89, 7.691], [0.492, 8.458, 6.52], [10.217, 1.833, 11.222], [9.314, 5.192, 9.938], [5.863, 2.578, 9.582], [9.082, 8.03, 13.76], [3.552, 9.097, 24.658], [2.116, 4.65, 16.779], [10.021, 0.888, 16.239], [6.871, 5.429, 21.071], [1.804, 2.696, 24.228], [1.804, 7.945, 24.226], [10.418, 0.124, 18.04], [7.055, 6.656, 24.594], [3.618, 2.77, 20.568], [3.553, 5.281, 23.127], [5.304, 7.944, 24.226], [7.773, 2.87, 16.61], [6.669, 10.489, 20.723], [3.424, 3.156, 17.591], [7.359, 7.743, 20.393], [0.057, 0.032, 23.127], [3.362, 6.437, 16.798], [5.595, 3.0, 18.743], [0.051, 3.847, 24.651], [5.302, 9.412, 22.838], [4.02, 4.302, 19.353], [5.487, 1.658, 20.516], [3.375, 9.495, 19.301], [1.791, 1.617, 20.604], [5.413, 6.989, 20.606], [6.505, 10.111, 17.388], [0.054, 6.657, 24.594], [3.555, 1.407, 24.6], [1.804, 4.16, 22.836], [7.216, 9.355, 19.158], [5.183, 7.354, 17.313], [8.806, 9.415, 22.834], [1.806, 1.434, 22.646], [8.807, 6.686, 22.64], [8.804, 2.694, 24.221], [0.054, 9.099, 24.652], [9.175, 2.275, 20.679], [7.051, 3.845, 24.647], [5.3, 1.432, 22.64], [7.055, 1.405, 24.591], [8.699, 6.118, 20.497], [1.938, 6.587, 20.369], [5.304, 6.683, 22.643], [0.505, 3.089, 20.642], [5.302, 2.695, 24.221], [8.803, 4.164, 22.833], [8.809, 1.436, 22.638], [0.053, 5.28, 23.126], [1.806, 6.682, 22.643], [7.054, 0.029, 23.125], [9.715, 6.939, 18.953], [3.554, 3.848, 24.654], [1.861, 8.041, 18.836], [7.053, 5.281, 23.126], [3.554, 0.03, 23.132], [0.143, 5.823, 21.063], [3.482, 7.973, 20.722], [6.05, 5.72, 16.356], [3.642, 5.494, 21.002], [3.504, 0.196, 20.98], [1.806, 9.409, 22.834], [8.805, 7.947, 24.222], [5.253, 8.5, 19.087], [3.553, 6.656, 24.598], [0.054, 1.406, 24.598], [5.301, 4.162, 22.832], [1.747, 0.394, 18.869], [7.054, 9.097, 24.651], [2.018, 8.132, 14.881], [0.011, 0.581, 20.997], [8.854, 4.258, 19.44], [3.641, 8.927, 17.161], [1.803, 7.692, 12.98], [5.717, 10.119, 15.704], [0.816, 6.291, 16.637], [5.856, 8.188, 15.449], [0.119, 8.735, 16.887], [9.12, 9.587, 18.965], [5.361, 1.76, 16.199], [2.244, 5.162, 18.865], [9.168, 3.597, 17.674], [1.971, 7.871, 16.744], [2.472, 9.476, 12.746], [0.302, 1.426, 12.654], [10.43, 7.431, 13.074], [8.841, 5.341, 16.942], [7.132, 2.455, 14.849], [9.362, 1.809, 18.686], [8.829, 2.133, 14.178], [10.215, 0.764, 14.386], [5.167, 5.952, 18.882], [7.175, 2.554, 20.84], [9.258, 7.174, 17.206], [7.485, 7.681, 17.617], [7.026, 0.418, 14.719], [6.667, 6.133, 14.741], [9.448, 9.59, 13.996], [9.49, 0.457, 10.645], [8.553, 7.219, 15.068], [7.314, 4.436, 14.395]]}, "structure_after_r2SCAN": {"cell_angstrom": [10.5, 10.5, 30.0], "elements": "O O O O O O O O O Si O O Si Si O Si Si Si O O O O O O O Si O O O O O Si O O O O O O O O O O Si Si Si O Si O O O Si O O O Si Si O O Si Si Si O Si O Si Si O O Si O Si Si O Hf O O Hf Hf Hf O O Hf Hf O O O O Hf O O O O Hf Hf Hf Hf Hf O O O O Hf Hf O O O Hf O Hf O O O Hf Hf O O Hf O O Hf O Hf O O O Hf Hf O O O O O O Hf O O O O O O O O O O Ta Ta O O O O O O Ta Ta O O O O Ta O O Ta O O Ta O O Ta O O O O", "tags": "0110111011010100010100100010011100100001110011011111110100010000010011112111221212211112112211111122211222221222112122222212122111112212221211111111111111111111111111111111", "positions_angstrom": [[2.528, 2.356, 7.884], [3.946, 8.927, 9.666], [4.271, 3.703, 12.526], [9.384, 2.866, 5.612], [2.921, 5.845, 13.16], [0.813, 3.247, 17.069], [1.93, 0.437, 14.625], [5.701, 1.542, 8.27], [7.439, 3.157, 9.957], [2.372, 8.358, 9.814], [9.777, 0.232, 5.881], [2.276, 7.378, 11.089], [1.121, 2.605, 8.658], [3.225, -0.018, 13.754], [4.651, 5.591, 5.342], [5.046, 5.304, 8.496], [5.757, 1.38, 6.657], [9.925, 9.518, 9.885], [10.267, 6.33, 7.697], [4.412, 10.03, 14.742], [6.161, 8.542, 7.999], [0.676, 4.146, 8.502], [9.334, 3.104, 11.539], [8.3, 8.687, 6.33], [2.06, 7.514, 8.482], [2.782, 2.344, 6.266], [5.357, 1.87, 10.895], [6.246, 7.569, 5.556], [6.214, 5.723, 7.464], [9.122, 8.174, 10.503], [1.068, 9.37, 9.967], [7.848, 7.344, 11.199], [2.756, 3.814, 5.578], [6.211, 10.37, 6.182], [6.163, 2.153, 13.438], [10.495, 1.789, 7.817], [9.468, 9.701, 8.336], [2.093, 6.323, 6.173], [4.251, 1.66, 6.044], [5.388, 5.641, 13.895], [0.984, 2.162, 10.202], [6.511, 8.056, 10.583], [6.706, 8.83, 6.502], [8.045, 3.649, 6.198], [8.355, 4.213, 10.801], [3.754, 1.163, 12.806], [3.29, 5.213, 6.16], [3.364, 4.113, 15.036], [7.62, 5.641, 11.388], [4.829, 6.589, 9.408], [4.903, 2.215, 12.422], [5.222, 3.985, 9.365], [4.88, 0.479, 18.669], [8.026, 7.684, 12.804], [1.117, 7.121, 7.211], [5.117, 1.792, 17.719], [1.428, 1.684, 5.617], [7.371, 4.934, 5.37], [9.78, 4.975, 8.463], [4.004, 4.769, 13.71], [6.162, 5.963, 5.859], [6.855, 2.518, 6.221], [9.676, 9.382, 6.765], [8.59, 4.231, 7.638], [10.389, 1.69, 6.185], [5.369, 8.113, 9.388], [3.717, 4.89, 7.691], [0.492, 8.458, 6.52], [10.286, 1.762, 11.25], [9.359, 5.16, 9.955], [5.945, 2.571, 9.569], [9.358, 7.808, 13.748], [3.987, 8.748, 24.716], [2.486, 4.348, 16.833], [10.364, 0.558, 16.256], [7.299, 5.103, 21.122], [2.238, 2.347, 24.286], [2.238, 7.596, 24.283], [10.815, -0.17, 18.064], [7.489, 6.307, 24.652], [4.034, 2.435, 20.625], [3.987, 4.932, 23.185], [5.738, 7.595, 24.284], [8.13, 2.564, 16.675], [7.075, 10.149, 20.742], [3.831, 2.857, 17.625], [7.78, 7.407, 20.401], [0.491, -0.318, 23.185], [3.752, 6.139, 16.846], [5.994, 2.673, 18.802], [0.485, 3.498, 24.709], [5.736, 9.062, 22.896], [4.428, 3.978, 19.408], [5.918, 1.33, 20.578], [3.779, 9.163, 19.36], [2.218, 1.285, 20.667], [5.841, 6.654, 20.663], [6.859, 9.765, 17.408], [0.488, 6.308, 24.652], [3.989, 1.058, 24.658], [2.238, 3.811, 22.894], [7.619, 9.02, 19.172], [5.56, 7.027, 17.372], [9.24, 9.066, 22.892], [2.24, 1.085, 22.704], [9.241, 6.337, 22.698], [9.238, 2.345, 24.279], [0.489, 8.749, 24.71], [9.61, 1.927, 20.736], [7.485, 3.496, 24.705], [5.734, 1.083, 22.698], [7.489, 1.056, 24.649], [9.12, 5.792, 20.543], [2.363, 6.259, 20.424], [5.738, 6.334, 22.7], [0.927, 2.756, 20.72], [5.736, 2.346, 24.279], [9.237, 3.814, 22.891], [9.243, 1.086, 22.696], [0.487, 4.931, 23.184], [2.24, 6.333, 22.7], [7.488, -0.32, 23.183], [10.105, 6.616, 18.968], [3.988, 3.499, 24.711], [2.288, 7.704, 18.881], [7.487, 4.931, 23.184], [3.988, -0.319, 23.189], [0.569, 5.509, 21.105], [3.907, 7.636, 20.784], [6.416, 5.395, 16.435], [4.066, 5.152, 21.057], [3.918, -0.145, 21.035], [2.241, 9.06, 22.892], [9.239, 7.598, 24.28], [5.654, 8.164, 19.137], [3.988, 6.306, 24.656], [0.488, 1.057, 24.655], [5.735, 3.812, 22.889], [2.143, 0.062, 18.919], [7.488, 8.747, 24.709], [2.322, 7.852, 14.914], [0.433, 0.244, 21.049], [9.27, 3.957, 19.469], [4.043, 8.631, 17.186], [2.065, 7.474, 12.988], [6.031, 9.781, 15.742], [1.216, 5.985, 16.684], [6.194, 7.856, 15.493], [0.524, 8.42, 16.943], [9.519, 9.304, 18.987], [5.733, 1.462, 16.25], [2.662, 4.845, 18.912], [9.546, 3.294, 17.71], [2.371, 7.576, 16.777], [2.768, 9.248, 12.795], [0.455, 1.272, 12.624], [10.688, 7.164, 13.074], [9.249, 5.032, 16.924], [7.41, 2.151, 14.928], [9.799, 1.513, 18.726], [9.115, 1.868, 14.268], [10.529, 0.536, 14.39], [5.568, 5.626, 18.941], [7.606, 2.218, 20.898], [9.666, 6.856, 17.226], [7.897, 7.378, 17.637], [7.32, 0.103, 14.752], [7.022, 5.837, 14.821], [9.787, 9.348, 14.015], [9.526, 0.414, 10.65], [8.862, 6.943, 15.042], [7.615, 4.121, 14.474]]}, "run_times": ["melt and quench of 2 cells with the learned potential PET-MAD, 64 runs (172 atoms): 2,169 to 5,211 s each on 4 vCPUs (AMD EPYC, Intel Xeon).", "r²SCAN relaxation, 128 runs (172 atoms): 123 to 933 s each on 16 vCPUs (AMD EPYC, Intel Xeon).", "HSE06 single point, 4 runs (172 atoms): 501 to 856 s each on 16 vCPUs (AMD EPYC, Intel Xeon)."]}